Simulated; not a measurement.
{"material": "amorphous SiO₂/largely crystalline HfO₂ with an oxide layer of 75% Na and 25% Ta", "family": "dipole layers between amorphous silica and largely crystalline hafnia", "design": {"dopant": "Na", "codopant": "Ta", "share": 25}, "added_cations_1e14_per_cm2": {"Na": 5.44, "Ta": 1.81}, "method": "Learned potentials made this structure. NEP89 quenched the two films, and PET-MAD relaxed them, and then, with every mass set to 25 u, melted the middle of the stack at 5000 K, held it at 3200 K for 4.5 ps, cooled it to 1400 K in 9 ps and then to 100 K, and relaxed it. r²SCAN at 500 eV (PAW, Γ point, dipole correction) then relaxed it for up to 12 steps, towards 0.12 eV/Å. Atoms tagged 0 stayed where the potentials put them, and those tagged 2 moved as one body. The undoped stacks' and crystalline oxides' values were calculated beforehand in the DFT code, with the same PAW files. A threshold shift is the vacuum step of a blank, which is the same stack with a layer of HfO₂, less this stack's.", "check_against_measurements": "This method missed its check: for six elements, differences between mean shifts were 0.32 V off, where 0.25 was allowed and predicting no change gives 0.44. That supports a large change's direction, and not its size. The other quantities are unchecked. No measured shift was compared for Na.", "limits": "There is no silicon channel, gate metal or fixed charge, and the layer was put at the interface by hand. The potentials have no explicit long-range electrostatics. PET-MAD's energies favour large dipoles more than r²SCAN's do, so it probably exaggerates differences between layers. The slab's free faces can set its gap. The melt's height is fixed by an assumed volume for each oxide, which the added thickness mostly repeats.", "note": "This is one small glass. Its step scatters from glass to glass by 0.6 to 1.2 V, depending on the layer, so only the mean of many is a prediction. A state's shares are as the DFT code divides it among the atoms, and another division would give other shares.", "zero_of_the_shifts": "The blank only adds HfO₂ to HfO₂, which should shift nothing, yet its vacuum step lies 0.26 ± 0.05 V from that of the stack with no layer, for an unknown cause. So the zero of these shifts is unsure by about that much, and those from the blank were mostly more negative than the measured ones.", "threshold_shift_of_all_cells_V": {"mean": -1.334, "standard_error": 0.088, "cells": 127, "mean_from_the_stack_with_no_layer": -1.066}, "r2SCAN": {"vacuum_step_hafnia_less_silica_eV": 0.354, "slab_gap_eV": 3.856, "highest_filled_state_shares": {"O": 0.95, "Si": 0.0, "Hf": 0.05, "Na": 0.0, "Ta": 0.0}, "lowest_empty_state_shares": {"O": 0.38, "Si": 0.02, "Hf": 0.11, "Na": 0.01, "Ta": 0.48}, "threshold_shift_V": -1.942, "largest_force_left_eV_per_angstrom": 0.114, "dopants": {"Na": {"effective_coordination_number": 4.12, "oxygen_bond_angstrom": 2.354, "share_of_its_oxygens_on_Si": 0.5, "share_of_its_oxygens_on_Hf": 0.61}, "Ta": {"effective_coordination_number": 4.86, "oxygen_bond_angstrom": 1.934, "share_of_its_oxygens_on_Si": 0.0, "share_of_its_oxygens_on_Hf": 0.91}}, "Si_O_Si_bridges": 43, "oxygens_on_one_Si": 10, "O_O_bonds": 0}, "structure_from_the_learned_potentials": {"cell_angstrom": [10.5, 10.5, 29.0], "elements": "O Si O O Si O O O O O O O Si Si O O Si Si O O Si O O O O O O Si Si O Si Si O Si Si Si O Si O O O Si Si O O O O O Si Si O O Si Si O O O O O O Si O O O O Si O O O O Si O O O O Hf O O Hf O O O O O O O Hf O O O O O O Hf O O O O Hf O O O Hf Hf O O Hf Hf O O O O O O O O Hf O Hf O Hf Hf O Hf O Hf O Hf O Hf Hf O Hf O O Hf O Hf Hf O O Hf O Hf Na O Ta O O O O Na Na O Ta Na Na Na O O", "tags": "1110101000100111000001001001111110110001010111110001001000010100101100101222221122111122212121221122121111222111111212221222212121112121222112111111111111111111", "positions_angstrom": [[2.013, 4.959, 10.614], [1.218, 7.891, 14.188], [9.464, 10.216, 11.808], [10.174, 3.996, 5.484], [6.324, 4.246, 13.211], [6.128, 1.006, 5.962], [5.402, 1.544, 10.227], [4.032, 7.667, 8.585], [0.287, 7.834, 7.8], [8.171, 8.088, 8.149], [6.914, 3.372, 14.428], [9.475, 1.37, 5.875], [5.433, 10.312, 6.856], [3.003, 3.956, 9.698], [9.956, 8.348, 10.122], [6.795, 10.399, 12.002], [9.619, 8.668, 8.55], [2.504, 10.096, 7.118], [2.319, 4.42, 5.862], [2.261, 8.677, 6.316], [0.765, 8.012, 6.255], [6.98, 6.865, 10.263], [1.303, 0.606, 6.745], [10.314, 9.224, 5.645], [8.488, 7.761, 12.228], [5.412, 8.695, 6.539], [7.575, 3.194, 5.786], [3.31, 0.749, 13.222], [5.427, 9.505, 11.861], [4.324, 3.89, 10.578], [7.096, 7.017, 11.875], [8.151, 0.73, 11.59], [10.118, 4.121, 10.097], [4.936, 7.294, 7.281], [5.018, 2.638, 11.327], [0.954, 3.648, 10.88], [6.409, 2.52, 8.088], [6.594, 1.3, 9.149], [6.242, 6.45, 7.728], [1.928, 2.717, 9.889], [8.523, 5.543, 8.708], [9.78, 8.62, 11.754], [10.264, 0.127, 6.529], [7.958, 1.099, 9.992], [0.743, 3.18, 12.378], [4.278, 9.976, 12.89], [7.036, 5.657, 12.741], [5.836, 7.967, 12.322], [9.132, 2.937, 6.192], [0.816, 5.0, 6.116], [6.099, 10.469, 8.339], [2.575, 8.051, 10.726], [6.217, 2.586, 6.463], [9.75, 4.507, 8.582], [3.47, 1.106, 14.81], [9.269, 3.171, 7.796], [0.504, 5.069, 7.714], [4.152, 6.164, 6.405], [0.719, 6.55, 5.552], [4.781, 9.436, 10.385], [3.755, 4.588, 6.635], [4.003, 2.017, 12.425], [2.544, 9.824, 8.71], [3.454, 4.271, 8.199], [0.497, 8.286, 12.725], [7.463, 6.754, 8.721], [6.372, 3.261, 11.904], [8.755, 1.918, 12.46], [3.888, 0.28, 6.715], [4.923, 3.544, 6.137], [3.447, 8.782, 9.667], [9.679, 10.195, 7.992], [2.328, 1.588, 17.608], [2.789, 2.543, 21.496], [0.063, 2.535, 21.691], [4.193, 7.784, 21.986], [2.821, 0.786, 23.447], [8.073, 0.787, 23.447], [5.068, 2.974, 15.428], [2.08, 9.128, 14.846], [0.057, 6.031, 21.695], [8.067, 4.286, 23.462], [0.259, 4.713, 16.094], [3.97, 4.394, 19.896], [9.315, 2.203, 17.426], [4.668, 2.733, 18.16], [9.44, 4.282, 21.986], [2.817, 4.283, 23.457], [0.382, 0.78, 23.506], [8.56, 9.838, 17.349], [2.78, 6.029, 21.499], [0.717, 10.132, 16.975], [8.03, 6.029, 21.501], [5.37, 4.666, 18.31], [8.04, 2.545, 21.501], [0.064, 9.53, 21.687], [4.072, 0.865, 19.817], [5.767, 4.509, 16.428], [1.531, 2.534, 23.078], [8.07, 7.782, 23.452], [8.913, 7.842, 19.77], [5.628, 7.789, 23.516], [0.034, 6.488, 16.813], [0.008, 1.417, 13.39], [9.41, 0.733, 19.863], [7.178, 4.051, 18.876], [4.193, 4.286, 21.986], [6.782, 2.537, 23.083], [5.31, 9.534, 21.694], [9.342, 0.216, 14.674], [7.037, 1.134, 19.114], [5.625, 7.656, 16.387], [6.274, 6.508, 18.897], [9.42, 4.337, 19.868], [1.753, 0.626, 12.828], [0.378, 7.783, 23.511], [1.52, 3.266, 16.627], [5.633, 0.786, 23.509], [9.445, 7.78, 21.983], [5.626, 4.286, 23.515], [5.337, 0.699, 18.186], [4.199, 0.788, 21.982], [2.818, 7.782, 23.454], [6.777, 6.035, 23.086], [5.314, 2.538, 21.693], [8.52, 2.535, 19.313], [5.306, 6.037, 21.7], [8.129, 9.702, 19.355], [2.788, 9.533, 21.498], [2.61, 6.055, 19.358], [8.189, 5.951, 19.331], [3.135, 3.729, 15.7], [1.53, 9.53, 23.078], [1.132, 6.877, 18.384], [8.04, 9.533, 21.499], [2.58, 10.42, 16.269], [0.376, 4.281, 23.512], [9.45, 0.782, 21.981], [6.78, 9.534, 23.08], [3.854, 7.619, 19.785], [5.734, 1.313, 16.334], [1.526, 6.03, 23.082], [6.207, 9.259, 18.771], [3.035, 2.546, 19.334], [7.731, 8.272, 15.749], [10.452, 7.651, 15.225], [5.002, 7.892, 18.065], [2.178, 6.626, 14.037], [3.9, 6.13, 17.77], [3.966, 9.592, 17.456], [8.709, 6.223, 17.408], [4.135, 6.086, 15.4], [3.554, 6.891, 12.283], [0.588, 1.935, 15.289], [9.711, 0.547, 16.468], [8.245, 4.062, 16.164], [2.41, 4.408, 13.598], [1.229, 6.798, 9.649], [1.832, 4.056, 18.523], [4.791, 4.473, 13.688]]}, "structure_after_r2SCAN": {"cell_angstrom": [10.5, 10.5, 29.0], "elements": "O Si O O Si O O O O O O O Si Si O O Si Si O O Si O O O O O O Si Si O Si Si O Si Si Si O Si O O O Si Si O O O O O Si Si O O Si Si O O O O O O Si O O O O Si O O O O Si O O O O Hf O O Hf O O O O O O O Hf O O O O O O Hf O O O O Hf O O O Hf Hf O O Hf Hf O O O O O O O O Hf O Hf O Hf Hf O Hf O Hf O Hf O Hf Hf O Hf O O Hf O Hf Hf O O Hf O Hf Na O Ta O O O O Na Na O Ta Na Na Na O O", "tags": "1110101000100111000001001001111110110001010111110001001000010100101100101222221122111122212121221122121111222111111212221222212121112121222112111111111111111111", "positions_angstrom": [[2.037, 5.011, 10.606], [1.253, 8.164, 14.126], [9.45, 10.309, 11.762], [10.174, 3.996, 5.484], [6.253, 4.381, 13.168], [6.128, 1.006, 5.962], [5.422, 1.591, 10.228], [4.032, 7.667, 8.585], [0.287, 7.834, 7.8], [8.171, 8.088, 8.149], [6.79, 3.542, 14.423], [9.475, 1.37, 5.875], [5.433, 10.312, 6.856], [3.022, 3.997, 9.705], [9.961, 8.392, 10.115], [6.787, 10.504, 11.982], [9.619, 8.668, 8.55], [2.504, 10.096, 7.118], [2.319, 4.42, 5.862], [2.261, 8.677, 6.316], [0.765, 8.012, 6.255], [6.979, 6.921, 10.255], [1.303, 0.606, 6.745], [10.314, 9.224, 5.645], [8.501, 7.854, 12.211], [5.412, 8.695, 6.539], [7.575, 3.194, 5.786], [3.296, 0.908, 13.181], [5.411, 9.615, 11.858], [4.385, 3.971, 10.508], [7.101, 7.122, 11.865], [8.15, 0.82, 11.563], [10.137, 4.15, 10.093], [4.936, 7.294, 7.281], [5.048, 2.728, 11.293], [0.978, 3.71, 10.878], [6.409, 2.52, 8.088], [6.594, 1.3, 9.149], [6.242, 6.45, 7.728], [1.954, 2.758, 9.919], [8.523, 5.543, 8.708], [9.781, 8.725, 11.73], [10.264, 0.127, 6.529], [7.973, 1.121, 9.951], [0.743, 3.334, 12.39], [4.272, 10.124, 12.876], [7.03, 5.765, 12.721], [5.849, 8.082, 12.31], [9.132, 2.937, 6.192], [0.816, 5.0, 6.116], [6.099, 10.469, 8.339], [2.617, 8.049, 10.744], [6.217, 2.586, 6.463], [9.75, 4.507, 8.582], [3.433, 1.369, 14.739], [9.269, 3.171, 7.796], [0.504, 5.069, 7.714], [4.152, 6.164, 6.405], [0.719, 6.55, 5.552], [4.775, 9.493, 10.375], [3.755, 4.588, 6.635], [3.981, 2.139, 12.338], [2.544, 9.824, 8.71], [3.454, 4.271, 8.199], [0.544, 8.448, 12.638], [7.463, 6.754, 8.721], [6.385, 3.365, 11.886], [8.76, 2.04, 12.375], [3.888, 0.28, 6.715], [4.923, 3.544, 6.137], [3.458, 8.794, 9.673], [9.679, 10.195, 7.992], [2.229, 1.934, 17.514], [2.724, 2.987, 21.341], [-0.002, 2.978, 21.536], [4.128, 8.228, 21.831], [2.756, 1.23, 23.292], [8.007, 1.23, 23.292], [4.933, 3.261, 15.442], [2.052, 9.438, 14.779], [-0.008, 6.475, 21.54], [8.002, 4.729, 23.307], [0.121, 5.016, 15.939], [3.926, 4.798, 19.722], [9.321, 2.571, 17.289], [4.569, 3.141, 17.886], [9.374, 4.725, 21.831], [2.752, 4.727, 23.302], [0.317, 1.223, 23.351], [8.453, 10.211, 17.224], [2.715, 6.472, 21.344], [0.629, 10.414, 16.931], [7.965, 6.473, 21.346], [5.32, 5.07, 18.14], [7.974, 2.989, 21.346], [-0.002, 9.973, 21.532], [4.036, 1.329, 19.679], [5.655, 4.925, 16.25], [1.465, 2.978, 22.923], [8.004, 8.226, 23.296], [8.861, 8.263, 19.622], [5.563, 8.233, 23.361], [-0.031, 6.798, 16.676], [0.011, 1.554, 13.327], [9.356, 1.156, 19.712], [7.153, 4.454, 18.62], [4.128, 4.729, 21.831], [6.716, 2.981, 22.928], [5.244, 9.978, 21.539], [9.32, 0.419, 14.593], [6.983, 1.556, 18.988], [5.567, 8.067, 16.259], [6.213, 6.904, 18.766], [9.35, 4.77, 19.71], [1.748, 0.766, 12.741], [0.313, 8.226, 23.356], [1.372, 3.589, 16.528], [5.568, 1.229, 23.354], [9.38, 8.224, 21.828], [5.56, 4.729, 23.36], [5.293, 1.066, 18.084], [4.133, 1.231, 21.827], [2.752, 8.226, 23.298], [6.712, 6.478, 22.931], [5.249, 2.982, 21.538], [8.47, 2.956, 19.159], [5.241, 6.481, 21.545], [8.074, 10.12, 19.236], [2.722, 9.976, 21.343], [2.555, 6.464, 19.212], [8.126, 6.383, 19.181], [2.989, 4.027, 15.602], [1.464, 9.973, 22.923], [1.069, 7.241, 18.226], [7.974, 9.976, 21.344], [2.484, 10.756, 16.218], [0.31, 4.725, 23.357], [9.384, 1.225, 21.826], [6.714, 9.978, 22.925], [3.774, 8.044, 19.624], [5.7, 1.597, 16.235], [1.46, 6.473, 22.927], [6.153, 9.658, 18.663], [2.972, 2.966, 19.175], [7.682, 8.622, 15.689], [10.444, 7.949, 15.102], [4.946, 8.29, 17.939], [2.223, 6.905, 14.026], [3.845, 6.537, 17.629], [3.892, 9.972, 17.376], [8.631, 6.668, 17.25], [4.122, 6.442, 15.3], [3.656, 6.883, 12.277], [0.576, 2.139, 15.195], [9.663, 0.863, 16.376], [8.113, 4.466, 16.055], [2.281, 4.691, 13.571], [1.208, 6.848, 9.709], [1.749, 4.442, 18.372], [4.704, 4.667, 13.537]]}, "run_times": ["melt and quench of 2 cells with the learned potential PET-MAD, 64 runs (160 atoms): 1,994 to 6,026 s each on 4 vCPUs (AMD EPYC, Intel Xeon).", "r²SCAN relaxation, 127 runs (160 atoms): 106 to 1,113 s each on 16 vCPUs (AMD EPYC, Intel Xeon).", "HSE06 single point, 4 runs (160 atoms): 590 to 739 s each on 16 vCPUs (AMD EPYC, Intel Xeon)."]}